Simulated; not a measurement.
{"series": "surface segregation, as the dopant changes (crystal: Si; face: (001)-2×1; cover: none; top layers: with its top layer of Sb; where the dopant replaces only Si, whose outermost layer is the buried second one)", "what_changes": "the dopant", "about": "These values are gathered from the members' own records, and the series may have further members that aren't given here. A pair of members is compared in the methods that have both. The methods disagree on it if two put it in opposite orders, each by more than any stated margin, and it's otherwise too close to tell if one is within that margin. Signs are counted likewise. A percentage is null where the mean size is within the margin. Agreement between methods doesn't show that they're right.", "quantities": [{"quantity": "the segregation energy from a deep layer to the lowest site in the outermost layer of the atoms that it replaces, with any cover left in place, in eV", "methods_and_checks": ["Plane-wave PAW DFT on slabs in the DFT code, with no zero-point terms. The structures were relaxed with r²SCAN+rVV10, and any other method is a single point on those. This sort of step missed our check against measurements. Against 6 measured segregation enthalpies on Si(001) and Ge(001), r²SCAN+rVV10 was off by 0.29 eV on average (53% of their mean size), and too low in 4. On the same structures the error was 0.30 eV (53%) in HSE06-D3(BJ), 0.26 eV (47%) in rev-vdW-DF2, 0.28 eV (51%) in RPBE. Of 9 differences over 0.3 eV between those cases, r²SCAN+rVV10 had the right sign in 8, and was off by 0.39 eV (72%) on average. The references are all one laboratory's, from growth that may not have reached equilibrium, and no compound was checked. RPBE has no dispersion term, so can put a state that dispersion binds, as it does a large adsorbed molecule, far too high. The methods' agreement is therefore also counted without it. "], "members": [{"member": "Al", "note": "Its own record lists a doubt. The program warned of one of its states in HSE06-D3(BJ).", "r²SCAN+rVV10": -0.48, "HSE06-D3(BJ)": -0.55, "rev-vdW-DF2": -0.46, "RPBE": -0.54}, {"member": "As", "note": "Its own record lists a doubt. The program warned of one of its states in HSE06-D3(BJ).", "r²SCAN+rVV10": -0.04, "HSE06-D3(BJ)": -0.04, "rev-vdW-DF2": -0.09, "RPBE": -0.11}, {"member": "Bi", "note": "Its own record lists a doubt. The program warned of one of its states in HSE06-D3(BJ).", "r²SCAN+rVV10": -0.58, "HSE06-D3(BJ)": -0.53, "rev-vdW-DF2": -0.6, "RPBE": -0.61}, {"member": "C", "note": "Its own record lists a doubt.", "r²SCAN+rVV10": -0.02, "HSE06-D3(BJ)": -0.01, "rev-vdW-DF2": -0.01, "RPBE": -0.05, "ωB97M-V": 0.1}, {"member": "Ga", "note": "Its own record lists a doubt. The program warned of one of its states in HSE06-D3(BJ).", "r²SCAN+rVV10": -0.34, "HSE06-D3(BJ)": -0.43, "rev-vdW-DF2": -0.37, "RPBE": -0.46}, {"member": "Ge", "note": "Its own record lists a doubt.", "r²SCAN+rVV10": -0.05, "HSE06-D3(BJ)": -0.05, "rev-vdW-DF2": -0.07, "RPBE": -0.06, "ωB97M-V": -0.02}, {"member": "In", "note": "Its own record lists a doubt. The program warned of one of its states in HSE06-D3(BJ).", "r²SCAN+rVV10": -0.75, "HSE06-D3(BJ)": -0.77, "rev-vdW-DF2": -0.78, "RPBE": -0.84}, {"member": "N", "note": "Its own record lists a doubt.", "r²SCAN+rVV10": -0.51, "HSE06-D3(BJ)": -0.39, "rev-vdW-DF2": -0.51, "RPBE": -0.6}, {"member": "P", "note": "Its own record lists a doubt. The program warned of one of its states in HSE06-D3(BJ).", "r²SCAN+rVV10": 0.07, "HSE06-D3(BJ)": 0.06, "rev-vdW-DF2": 0.04, "RPBE": 0.02}, {"member": "Pb", "note": "Its own record lists a doubt.", "r²SCAN+rVV10": -0.49, "HSE06-D3(BJ)": -0.44, "rev-vdW-DF2": -0.53, "RPBE": -0.52, "ωB97M-V": -0.4}, {"member": "S", "note": "Its own record lists a doubt.", "r²SCAN+rVV10": -0.78, "HSE06-D3(BJ)": -0.82, "rev-vdW-DF2": -0.7, "RPBE": -0.82}, {"member": "Sb", "note": "Its own record lists a doubt. The program warned of one of its states in HSE06-D3(BJ).", "r²SCAN+rVV10": -0.2, "HSE06-D3(BJ)": -0.17, "rev-vdW-DF2": -0.24, "RPBE": -0.23}, {"member": "Sn", "note": "Its own record lists a doubt.", "r²SCAN+rVV10": -0.35, "HSE06-D3(BJ)": -0.33, "rev-vdW-DF2": -0.36, "RPBE": -0.35, "ωB97M-V": -0.31}, {"member": "Te", "note": "Its own record lists a doubt. On a finer k-mesh, r²SCAN+rVV10 gives -0.74 eV. The program warned of one of its states in HSE06-D3(BJ).", "r²SCAN+rVV10": -0.78, "HSE06-D3(BJ)": -0.81, "rev-vdW-DF2": -0.79, "RPBE": -0.82}], "agreement": {"margin": 0.03, "all methods but RPBE": {"on_each_member's_sign": {"agree": 12, "disagree": 0, "too_close_to_tell": 2}, "on_each_pair's_order": {"agree": 78, "disagree": 4, "too_close_to_tell": 9}}, "all methods": {"on_each_member's_sign": {"agree": 11, "disagree": 1, "too_close_to_tell": 2}, "on_each_pair's_order": {"agree": 77, "disagree": 5, "too_close_to_tell": 9}}, "HSE06-D3(BJ) against r²SCAN+rVV10": {"on_each_member's_sign": {"agree": 13, "disagree": 0, "too_close_to_tell": 1}, "on_each_pair's_order": {"agree": 78, "disagree": 1, "too_close_to_tell": 12}, "mean_difference": 0.00143, "mean_absolute_difference_as_percent_of_the_mean_size": 9.9, "mean_absolute_difference_in_changes_between_members_as_percent_of_their_mean_size": 17.5}, "rev-vdW-DF2 against r²SCAN+rVV10": {"on_each_member's_sign": {"agree": 13, "disagree": 0, "too_close_to_tell": 1}, "on_each_pair's_order": {"agree": 81, "disagree": 0, "too_close_to_tell": 10}, "mean_difference": -0.0121, "mean_absolute_difference_as_percent_of_the_mean_size": 7.2, "mean_absolute_difference_in_changes_between_members_as_percent_of_their_mean_size": 10.0}, "ωB97M-V against r²SCAN+rVV10": {"on_each_member's_sign": {"agree": 2, "disagree": 0, "too_close_to_tell": 2}, "on_each_pair's_order": {"agree": 5, "disagree": 0, "too_close_to_tell": 1}, "mean_difference": 0.07, "mean_absolute_difference_as_percent_of_the_mean_size": 30.8, "mean_absolute_difference_in_changes_between_members_as_percent_of_their_mean_size": 18.7}, "RPBE against r²SCAN+rVV10": {"on_each_member's_sign": {"agree": 12, "disagree": 0, "too_close_to_tell": 2}, "on_each_pair's_order": {"agree": 80, "disagree": 0, "too_close_to_tell": 11}, "mean_difference": -0.0493, "mean_absolute_difference_as_percent_of_the_mean_size": 12.7, "mean_absolute_difference_in_changes_between_members_as_percent_of_their_mean_size": 11.0}}}, {"quantity": "the segregation energy from a deep layer to the lowest site in the second outermost layer of the atoms that it replaces, with any cover left in place, in eV", "methods_and_checks": ["Plane-wave PAW DFT on slabs in the DFT code, with no zero-point terms. The structures were relaxed with r²SCAN+rVV10, and any other method is a single point on those. This sort of step missed our check against measurements. Against 6 measured segregation enthalpies on Si(001) and Ge(001), r²SCAN+rVV10 was off by 0.29 eV on average (53% of their mean size), and too low in 4. On the same structures the error was 0.30 eV (53%) in HSE06-D3(BJ), 0.26 eV (47%) in rev-vdW-DF2, 0.28 eV (51%) in RPBE. Of 9 differences over 0.3 eV between those cases, r²SCAN+rVV10 had the right sign in 8, and was off by 0.39 eV (72%) on average. The references are all one laboratory's, from growth that may not have reached equilibrium, and no compound was checked. RPBE has no dispersion term, so can put a state that dispersion binds, as it does a large adsorbed molecule, far too high. The methods' agreement is therefore also counted without it. "], "members": [{"member": "Al", "note": "Its own record lists a doubt. The program warned of one of its states in HSE06-D3(BJ).", "r²SCAN+rVV10": -0.33, "HSE06-D3(BJ)": -0.33, "rev-vdW-DF2": -0.32, "RPBE": -0.36}, {"member": "As", "note": "Its own record lists a doubt. The program warned of one of its states in HSE06-D3(BJ).", "r²SCAN+rVV10": 0.02, "HSE06-D3(BJ)": 0.04, "rev-vdW-DF2": 0.02, "RPBE": 0.02}, {"member": "Bi", "note": "Its own record lists a doubt. The program warned of one of its states in HSE06-D3(BJ).", "r²SCAN+rVV10": -0.2, "HSE06-D3(BJ)": -0.18, "rev-vdW-DF2": -0.21, "RPBE": -0.22}, {"member": "C", "note": "Its own record lists a doubt.", "r²SCAN+rVV10": -0.67, "HSE06-D3(BJ)": -0.72, "rev-vdW-DF2": -0.6, "RPBE": -0.62, "ωB97M-V": -0.75}, {"member": "Ga", "note": "Its own record lists a doubt. The program warned of one of its states in HSE06-D3(BJ).", "r²SCAN+rVV10": -0.22, "HSE06-D3(BJ)": -0.24, "rev-vdW-DF2": -0.24, "RPBE": -0.3}, {"member": "Ge", "note": "Its own record lists a doubt.", "r²SCAN+rVV10": -0.03, "HSE06-D3(BJ)": -0.03, "rev-vdW-DF2": -0.04, "RPBE": -0.04, "ωB97M-V": -0.03}, {"member": "In", "note": "Its own record lists a doubt. The program warned of one of its states in HSE06-D3(BJ).", "r²SCAN+rVV10": -0.5, "HSE06-D3(BJ)": -0.48, "rev-vdW-DF2": -0.5, "RPBE": -0.55}, {"member": "N", "note": "Its own record lists a doubt.", "r²SCAN+rVV10": -0.49, "HSE06-D3(BJ)": -0.52, "rev-vdW-DF2": -0.44, "RPBE": -0.43}, {"member": "P", "note": "Its own record lists a doubt. The program warned of one of its states in HSE06-D3(BJ).", "r²SCAN+rVV10": -0.12, "HSE06-D3(BJ)": -0.13, "rev-vdW-DF2": -0.11, "RPBE": -0.11}, {"member": "Pb", "note": "Its own record lists a doubt.", "r²SCAN+rVV10": -0.37, "HSE06-D3(BJ)": -0.36, "rev-vdW-DF2": -0.36, "RPBE": -0.37, "ωB97M-V": -0.38}, {"member": "S", "note": "Its own record lists a doubt.", "r²SCAN+rVV10": -0.24, "HSE06-D3(BJ)": -0.38, "rev-vdW-DF2": -0.18, "RPBE": -0.25}, {"member": "Sb", "note": "Its own record lists a doubt. The program warned of one of its states in HSE06-D3(BJ).", "r²SCAN+rVV10": -0.04, "HSE06-D3(BJ)": -0.02, "rev-vdW-DF2": -0.06, "RPBE": -0.06}, {"member": "Sn", "note": "Its own record lists a doubt.", "r²SCAN+rVV10": -0.3, "HSE06-D3(BJ)": -0.3, "rev-vdW-DF2": -0.28, "RPBE": -0.28, "ωB97M-V": -0.31}, {"member": "Te", "note": "Its own record lists a doubt. On a finer k-mesh, r²SCAN+rVV10 gives -0.2 eV. The program warned of one of its states in HSE06-D3(BJ).", "r²SCAN+rVV10": -0.24, "HSE06-D3(BJ)": -0.38, "rev-vdW-DF2": -0.27, "RPBE": -0.28}], "agreement": {"margin": 0.03, "all methods but RPBE": {"on_each_member's_sign": {"agree": 11, "disagree": 0, "too_close_to_tell": 3}, "on_each_pair's_order": {"agree": 76, "disagree": 6, "too_close_to_tell": 9}}, "all methods": {"on_each_member's_sign": {"agree": 11, "disagree": 0, "too_close_to_tell": 3}, "on_each_pair's_order": {"agree": 75, "disagree": 6, "too_close_to_tell": 10}}, "HSE06-D3(BJ) against r²SCAN+rVV10": {"on_each_member's_sign": {"agree": 11, "disagree": 0, "too_close_to_tell": 3}, "on_each_pair's_order": {"agree": 77, "disagree": 4, "too_close_to_tell": 10}, "mean_difference": -0.0214, "mean_absolute_difference_as_percent_of_the_mean_size": 12.7, "mean_absolute_difference_in_changes_between_members_as_percent_of_their_mean_size": 24.0}, "rev-vdW-DF2 against r²SCAN+rVV10": {"on_each_member's_sign": {"agree": 12, "disagree": 0, "too_close_to_tell": 2}, "on_each_pair's_order": {"agree": 82, "disagree": 0, "too_close_to_tell": 9}, "mean_difference": 0.01, "mean_absolute_difference_as_percent_of_the_mean_size": 8.5, "mean_absolute_difference_in_changes_between_members_as_percent_of_their_mean_size": 15.2}, "ωB97M-V against r²SCAN+rVV10": {"on_each_member's_sign": {"agree": 3, "disagree": 0, "too_close_to_tell": 1}, "on_each_pair's_order": {"agree": 6, "disagree": 0}, "mean_difference": -0.025, "mean_absolute_difference_as_percent_of_the_mean_size": 7.3, "mean_absolute_difference_in_changes_between_members_as_percent_of_their_mean_size": 12.1}, "RPBE against r²SCAN+rVV10": {"on_each_member's_sign": {"agree": 12, "disagree": 0, "too_close_to_tell": 2}, "on_each_pair's_order": {"agree": 79, "disagree": 0, "too_close_to_tell": 12}, "mean_difference": -0.00857, "mean_absolute_difference_as_percent_of_the_mean_size": 10.6, "mean_absolute_difference_in_changes_between_members_as_percent_of_their_mean_size": 18.7}}}]}